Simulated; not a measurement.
{"material": "amorphous SiO₂/largely crystalline HfO₂ with an oxide layer of Tb, at 10.9×10¹⁴ cations/cm²", "family": "thinner and thicker dipole layers between amorphous silica and largely crystalline hafnia", "design": {"dopant": "Tb", "codopant": null, "share": 50, "cations": 12}, "added_cations_1e14_per_cm2": {"Tb": 10.88}, "method": "Learned potentials made this structure. NEP89 quenched the two films, and PET-MAD relaxed them, and then, with every mass set to 25 u, melted the middle of the stack at 5000 K, held it at 3200 K for 4.5 ps, cooled it to 1400 K in 9 ps and then to 100 K, and relaxed it. r²SCAN in our DFT code at 500 eV (PAW, Γ point, dipole correction) then relaxed it for up to 12 steps, towards 0.12 eV/Å. Atoms tagged 0 stayed where the potentials put them, and those tagged 2 moved as one body. The undoped stacks' and crystalline oxides' values were calculated beforehand in our DFT code, with the same PAW files. A threshold shift is the vacuum step of a blank, which is the same stack with a layer of HfO₂, less this stack's. The learned potential is poor for open 4f shells, so it melted Y in place of Tb, and only the DFT relaxation tells the two apart. There Tb is trivalent, with its 4f electrons held in the core, so their levels are left out of the gap. The blank's layer has as many cations as this one. What HSE06 adds to the blank is taken from a blank with eight. No cell was tested for whether bonds still join the silica to the hafnia.", "check_against_measurements": "At this dose the method failed its check. With La, Al and Y, mean shifts from the blank were 0.37 V off, where predicting no shift gives 0.29, though the three came out in the measured order. From the stack with no layer, which wasn't the check's zero, they were 0.20 V off. The measured values were interpolated or scaled from other doses, and the other elements and quantities are unchecked at this one. No measured shift was compared for Tb.", "limits": "There is no silicon channel, gate metal or fixed charge, and the layer was put at the interface by hand. The potentials have no explicit long-range electrostatics. PET-MAD's energies favour large dipoles more than r²SCAN's do, so it probably exaggerates differences between layers. The slab's free faces can set its gap. The melt's height is fixed by an assumed volume for each oxide, which the added thickness mostly repeats.", "note": "This is one small glass. Its step scatters from glass to glass by 0.6 to 1.2 V, depending on the layer, so only the mean of many is a prediction. A state's shares are as our DFT code divides it among the atoms, and another division would give other shares.", "caution": "Some of these results are doubtful; see the notes after them.", "zero_of_the_shifts": "The blank only adds HfO₂ to HfO₂, which should shift nothing, yet its vacuum step lies 0.41 ± 0.05 V from that of the stack with no layer, for an unknown cause. So the zero of these shifts is unsure by about that much, and those from the blank were mostly more negative than the measured ones.", "threshold_shift_of_all_cells_V": {"mean": -0.633, "standard_error": 0.089, "cells": 128, "mean_from_the_stack_with_no_layer": -0.223}, "r2SCAN": {"vacuum_step_hafnia_less_silica_eV": -1.549, "slab_gap_eV": 3.976, "highest_filled_state_shares": {"Si": 0.01, "O": 0.96, "Hf": 0.01, "Tb": 0.02}, "lowest_empty_state_shares": {"Si": 0.0, "O": 0.44, "Hf": 0.55, "Tb": 0.01}, "threshold_shift_V": -0.035, "largest_force_left_eV_per_angstrom": 0.061, "dopants": {"Tb": {"effective_coordination_number": 5.52, "oxygen_bond_angstrom": 2.301, "share_of_its_oxygens_on_Si": 0.34, "share_of_its_oxygens_on_Hf": 0.64}}, "Si_O_Si_bridges": 41, "oxygens_on_one_Si": 14, "O_O_bonds": 0}, "structure_from_the_learned_potentials": {"cell_angstrom": [10.5, 10.5, 30.0], "elements": "Si Si O O O O O Si O O Si O O O Si O O O Si O O Si Si O O O O Si O O O O Si O Si O Si O Si O O O O O Si O Si Si Si O O Si Si O O O O O O Si O O O O O Si O Si Si O Si O O O O Hf O Hf Hf Hf O O O O O O Hf Hf Hf O O O Hf Hf Hf O O O O O Hf O O O O Hf Hf O O Hf O Hf O O O Hf Hf O O O Hf Hf O O Hf O Hf Hf O Hf O Hf O O O O O O O O O O O O Tb O Tb O Tb Tb O O Tb O Tb O O O O Tb Tb O Tb Tb O O O O O O O Tb O Tb", "tags": "000111010100000011001001000110110001111011011111100000000101101100010110222122122112112112122112112122221111222212121212121111222122111111112222111111111111111111111111111111", "positions_angstrom": [[7.484, 8.54, 5.973], [7.099, 0.85, 5.961], [1.597, 6.34, 5.63], [5.295, 4.227, 11.778], [4.01, 6.228, 10.404], [9.187, 8.24, 11.177], [4.735, 9.194, 8.639], [1.134, 1.075, 11.086], [6.748, 2.186, 5.095], [8.31, 0.135, 11.194], [2.865, 2.581, 6.098], [6.34, 3.605, 7.205], [8.898, 7.745, 6.019], [1.711, 3.65, 5.661], [1.023, 4.974, 6.272], [5.766, 0.5, 6.861], [6.055, 9.452, 14.059], [6.128, 6.593, 11.948], [5.43, 6.338, 5.736], [4.28, 2.982, 5.457], [8.13, 2.597, 10.064], [6.027, 9.98, 8.111], [9.657, 0.68, 7.791], [2.746, 2.239, 14.785], [5.428, 6.012, 7.351], [2.886, 7.628, 7.587], [1.308, 4.886, 7.874], [2.653, 7.074, 10.768], [1.327, 6.327, 10.17], [9.919, 5.189, 6.08], [6.643, 0.377, 9.309], [0.066, 2.357, 11.088], [6.574, 5.019, 7.988], [10.076, 2.051, 8.586], [5.82, 3.424, 5.664], [2.188, 1.186, 9.866], [7.341, 1.234, 10.485], [4.011, 2.11, 12.53], [5.485, 8.758, 15.43], [6.456, 7.503, 5.306], [4.595, 2.415, 9.847], [9.924, 4.576, 9.61], [7.07, 8.876, 7.521], [6.794, 8.66, 16.45], [5.441, 5.616, 10.86], [6.328, 5.103, 9.585], [10.449, 2.888, 15.84], [5.01, 2.631, 11.411], [9.405, 9.648, 10.462], [3.097, 2.569, 7.697], [2.08, 8.963, 5.501], [1.762, 10.338, 6.331], [2.645, 7.499, 5.982], [8.332, 1.097, 6.981], [2.472, 10.2, 7.775], [7.482, 9.965, 5.161], [10.321, 6.966, 8.031], [0.381, 10.121, 10.994], [4.007, 6.961, 5.293], [0.47, 5.715, 8.982], [6.33, 1.714, 11.627], [2.395, 1.121, 5.577], [9.402, 9.982, 8.873], [2.44, 3.623, 10.464], [0.201, 0.15, 6.661], [9.241, 6.435, 6.909], [7.943, 5.784, 7.601], [9.697, 2.985, 9.84], [3.154, 8.936, 8.509], [1.685, 1.063, 12.588], [3.012, 2.557, 9.386], [5.884, 4.93, 5.008], [5.55, 4.347, 22.975], [5.553, 7.848, 22.968], [8.078, 0.854, 23.169], [5.906, 7.856, 20.725], [8.075, 7.852, 23.166], [4.294, 0.848, 24.552], [3.62, 0.453, 20.973], [9.544, 4.35, 24.564], [2.824, 7.844, 23.159], [2.684, 7.17, 18.706], [9.525, 6.492, 17.12], [0.303, 0.86, 22.971], [0.217, 3.686, 14.478], [0.481, 7.967, 19.815], [4.295, 4.346, 24.558], [6.967, 3.61, 16.742], [3.115, 3.791, 15.96], [5.584, 2.6, 24.932], [2.868, 2.51, 20.976], [0.299, 4.348, 22.981], [9.544, 7.851, 24.553], [7.216, 0.95, 20.693], [7.336, 4.496, 20.001], [3.144, 2.594, 24.987], [5.901, 7.549, 18.768], [8.4, 8.215, 19.577], [0.335, 9.602, 24.915], [4.276, 6.52, 20.822], [1.712, 9.598, 23.448], [0.302, 7.846, 22.971], [2.828, 0.851, 23.162], [3.145, 9.596, 24.973], [9.19, 5.374, 19.851], [10.046, 9.571, 18.957], [9.575, 2.208, 18.325], [5.486, 0.894, 19.859], [8.394, 6.106, 24.986], [9.547, 0.852, 24.556], [5.554, 0.858, 22.973], [1.708, 2.598, 23.461], [8.767, 0.583, 19.531], [5.583, 9.599, 24.92], [1.839, 6.005, 21.33], [6.96, 6.1, 23.458], [2.117, 2.366, 18.851], [8.075, 4.351, 23.178], [7.041, 5.378, 17.988], [3.145, 6.101, 24.984], [3.574, 4.563, 20.964], [6.962, 9.602, 23.456], [0.3, 3.31, 19.311], [3.678, 2.505, 17.516], [7.855, 7.423, 17.805], [7.218, 2.808, 21.363], [4.292, 7.845, 24.548], [1.707, 6.095, 23.46], [8.396, 9.601, 24.984], [2.564, 7.799, 20.563], [0.334, 6.102, 24.932], [6.96, 2.602, 23.463], [0.576, 0.777, 18.557], [5.27, 4.393, 19.854], [6.688, 1.585, 16.594], [2.289, 5.566, 16.561], [5.074, 4.442, 16.336], [2.707, 4.462, 19.162], [6.956, 9.566, 21.39], [1.993, 9.709, 21.35], [8.396, 2.6, 24.992], [5.583, 6.099, 24.924], [0.336, 2.598, 24.935], [2.824, 4.347, 23.175], [2.157, 3.343, 12.812], [4.449, 9.889, 16.019], [7.513, 8.291, 12.766], [0.369, 6.856, 14.169], [0.826, 5.687, 18.421], [3.413, 0.378, 14.001], [2.182, 9.153, 14.297], [1.22, 3.026, 16.898], [2.518, 6.909, 14.632], [9.798, 1.412, 16.087], [8.236, 10.353, 15.629], [9.266, 3.703, 16.752], [2.68, 8.531, 9.998], [9.06, 9.43, 13.912], [4.292, 9.06, 20.693], [9.422, 7.004, 21.133], [4.885, 0.752, 17.696], [2.424, 7.3, 12.329], [0.477, 8.738, 13.061], [5.816, 5.464, 14.076], [9.199, 9.207, 17.271], [7.702, 2.888, 18.774], [3.055, 0.565, 19.119], [7.63, 6.751, 14.227], [7.393, 4.208, 14.932], [4.799, 7.288, 15.196], [7.123, 6.23, 21.314], [9.331, 5.652, 15.056], [3.369, 4.829, 14.1], [4.483, 5.894, 18.199]]}, "structure_after_r2SCAN": {"cell_angstrom": [10.5, 10.5, 30.0], "elements": "Si Si O O O O O Si O O Si O O O Si O O O Si O O Si Si O O O O Si O O O O Si O Si O Si O Si O O O O O Si O Si Si Si O O Si Si O O O O O O Si O O O O O Si O Si Si O Si O O O O Hf O Hf Hf Hf O O O O O O Hf Hf Hf O O O Hf Hf Hf O O O O O Hf O O O O Hf Hf O O Hf O Hf O O O Hf Hf O O O Hf Hf O O Hf O Hf Hf O Hf O Hf O O O O O O O O O O O O Tb O Tb O Tb Tb O O Tb O Tb O O O O Tb Tb O Tb Tb O O O O O O O Tb O Tb", "tags": "000111010100000011001001000110110001111011011111100000000101101100010110222122122112112112122112112122221111222212121212121111222122111111112222111111111111111111111111111111", "positions_angstrom": [[7.484, 8.54, 5.973], [7.099, 0.85, 5.961], [1.597, 6.34, 5.63], [5.264, 4.28, 11.741], [3.989, 6.245, 10.314], [9.12, 8.28, 11.099], [4.735, 9.194, 8.639], [1.106, 1.11, 11.032], [6.748, 2.186, 5.095], [8.325, 0.214, 11.126], [2.865, 2.581, 6.098], [6.34, 3.605, 7.205], [8.898, 7.745, 6.019], [1.711, 3.65, 5.661], [1.023, 4.974, 6.272], [5.766, 0.5, 6.861], [5.708, 9.472, 13.78], [6.094, 6.665, 11.845], [5.43, 6.338, 5.736], [4.28, 2.982, 5.457], [8.102, 2.653, 9.999], [6.027, 9.98, 8.111], [9.657, 0.68, 7.791], [2.739, 2.366, 14.665], [5.428, 6.012, 7.351], [2.886, 7.628, 7.587], [1.308, 4.886, 7.874], [2.652, 7.099, 10.73], [1.312, 6.351, 10.172], [9.919, 5.189, 6.08], [6.608, 0.391, 9.313], [0.05, 2.402, 11.058], [6.574, 5.019, 7.988], [10.076, 2.051, 8.586], [5.82, 3.424, 5.664], [2.197, 1.227, 9.85], [7.325, 1.291, 10.443], [3.964, 2.145, 12.416], [5.406, 8.92, 15.293], [6.456, 7.503, 5.306], [4.605, 2.474, 9.804], [9.907, 4.604, 9.59], [7.07, 8.876, 7.521], [6.811, 8.984, 16.167], [5.414, 5.649, 10.8], [6.333, 5.1, 9.574], [10.492, 3.113, 15.587], [5.011, 2.684, 11.365], [9.371, 9.676, 10.395], [3.097, 2.569, 7.697], [2.08, 8.963, 5.501], [1.762, 10.338, 6.331], [2.645, 7.499, 5.982], [8.332, 1.097, 6.981], [2.472, 10.2, 7.775], [7.482, 9.965, 5.161], [10.321, 6.966, 8.031], [0.355, 10.165, 10.881], [4.007, 6.961, 5.293], [0.473, 5.726, 8.976], [6.341, 1.783, 11.605], [2.395, 1.121, 5.577], [9.356, 9.958, 8.809], [2.422, 3.685, 10.382], [0.201, 0.15, 6.661], [9.241, 6.435, 6.909], [7.943, 5.784, 7.601], [9.678, 3.016, 9.809], [3.154, 8.936, 8.509], [1.625, 1.066, 12.538], [3.016, 2.592, 9.359], [5.884, 4.93, 5.008], [5.583, 4.756, 22.64], [5.586, 8.256, 22.633], [8.111, 1.262, 22.834], [5.956, 8.241, 20.383], [8.108, 8.261, 22.831], [4.327, 1.256, 24.217], [3.702, 0.838, 20.726], [9.577, 4.758, 24.229], [2.857, 8.253, 22.824], [2.741, 7.55, 18.39], [9.569, 6.77, 16.865], [0.336, 1.269, 22.636], [0.277, 3.873, 14.213], [0.53, 8.318, 19.503], [4.328, 4.754, 24.222], [6.979, 3.829, 16.499], [3.115, 3.974, 15.759], [5.617, 3.008, 24.597], [2.919, 2.885, 20.715], [0.332, 4.756, 22.646], [9.577, 8.259, 24.218], [7.279, 1.359, 20.363], [7.369, 4.872, 19.674], [3.177, 3.002, 24.652], [5.956, 7.864, 18.447], [8.438, 8.555, 19.259], [0.368, 10.011, 24.58], [4.319, 6.92, 20.559], [1.745, 10.007, 23.113], [0.335, 8.255, 22.635], [2.861, 1.259, 22.826], [3.178, 10.004, 24.638], [9.241, 5.724, 19.55], [10.08, 9.892, 18.632], [9.656, 2.54, 18.081], [5.52, 1.302, 19.608], [8.427, 6.514, 24.65], [9.58, 1.26, 24.22], [5.588, 1.266, 22.638], [1.741, 3.006, 23.126], [8.782, 0.896, 19.172], [5.616, 10.007, 24.584], [1.862, 6.404, 20.986], [6.993, 6.509, 23.122], [2.153, 2.699, 18.66], [8.108, 4.759, 22.843], [7.099, 5.674, 17.651], [3.178, 6.509, 24.648], [3.645, 4.969, 20.648], [6.996, 10.011, 23.121], [0.337, 3.643, 19.104], [3.714, 2.794, 17.337], [7.904, 7.73, 17.491], [7.264, 3.212, 21.049], [4.326, 8.254, 24.212], [1.74, 6.503, 23.125], [8.43, 10.01, 24.649], [2.631, 8.195, 20.234], [0.367, 6.511, 24.596], [6.993, 3.01, 23.128], [0.624, 1.103, 18.323], [5.321, 4.803, 19.529], [6.675, 1.826, 16.355], [2.324, 5.76, 16.383], [5.1, 4.625, 16.086], [2.756, 4.808, 18.89], [7.008, 9.967, 21.054], [2.063, 10.087, 21.052], [8.429, 3.009, 24.656], [5.616, 6.508, 24.589], [0.369, 3.006, 24.599], [2.857, 4.755, 22.84], [2.127, 3.447, 12.69], [4.403, 10.071, 15.887], [7.4, 8.432, 12.635], [0.327, 7.028, 13.986], [0.862, 6.03, 18.248], [3.414, 0.447, 13.898], [2.117, 9.271, 14.254], [1.21, 3.279, 16.69], [2.471, 7.071, 14.51], [9.856, 1.646, 15.842], [8.226, 10.688, 15.42], [9.289, 3.946, 16.453], [2.661, 8.565, 9.989], [8.95, 9.622, 13.734], [4.363, 9.454, 20.298], [9.458, 7.376, 20.837], [4.866, 0.995, 17.488], [2.489, 7.364, 12.28], [0.413, 8.942, 12.992], [5.756, 5.605, 13.961], [9.246, 9.48, 16.954], [7.75, 3.195, 18.514], [3.072, 0.901, 18.901], [7.541, 6.958, 14.168], [7.389, 4.34, 14.666], [4.766, 7.407, 15.334], [7.169, 6.61, 20.981], [9.292, 5.837, 14.866], [3.358, 4.962, 13.927], [4.49, 6.258, 17.771]]}, "notes_on_the_results": {"known_limit": "Where our DFT code holds a lanthanide's 4f shell in the core, it uses pslibrary's PAW files with an added f projector. That projector was set by agreement with VASP, so a repeat in VASP isn't wholly independent. "}, "run_times": ["melt and quench of 2 cells with the learned potential PET-MAD, 64 runs (174 atoms): 2,714 to 5,619 s each on 4 vCPUs (AMD EPYC, Intel Xeon).", "r²SCAN relaxation in our DFT code, 128 runs (174 atoms): 144 to 793 s each on 16 vCPUs (AMD EPYC, Intel Xeon).", "HSE06 single point in our DFT code, 4 runs (174 atoms): 538 to 1,112 s each on 16 vCPUs (AMD EPYC, Intel Xeon)."]}